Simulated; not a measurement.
{"formula": "Nd2Zr2O7", "space_group": "Fd-3m", "property": "the optical frequencies, with the atoms that move in each", "method": {"name": "lattice dynamics at Γ, starting from the crystal as relaxed in r²SCAN+D4", "program": "our DFT code", "run_in": "r²SCAN+D4", "as_run": ["Our DFT code calculated the vibrations at Γ from displacements in r²SCAN+D4, for the relaxed crystal."], "in_general": "The harmonic frequencies at the zone centre of the primitive cell are calculated in the ground state's own method and magnetic order, for a metal or an insulator. They leave out the longitudinal shift, anharmonicity and the rest of the zone, so they can't show that a crystal is stable. Against 15 or more crystals' measurements, r²SCAN's and HSE06's highest frequency was typically 2 or 3% off, more if soft. Our DFT code gives the force constants, or VASP the forces on displaced atoms, from which our own scripts take them. The scripts impose the crystal's symmetry and the acoustic sum rule, and find the modes.", "caveats": ["Our PAW files hold the 4f electrons of Nd in the core, as those of a trivalent ion, so its 4f moments and levels are left out unless a method treats that shell by name."]}, "notes": ["Our DFT code calculated the vibrations at Γ from displacements in r²SCAN+D4, for the relaxed crystal."], "structure": {"origin_choice": 2, "cell": {"a": 10.689}, "sites": [["Nd", "16c", 0, 0, 0], ["Zr", "16d", 0.5, 0.5, 0.5], ["O", "8a", 0.125, 0.125, 0.125], ["O", "48f", 0.4156, 0.125, 0.125]], "relaxed_in": "r²SCAN+D4", "starting_structure": "a measured one from the Crystallography Open Database"}, "values": {"lowest_optical_vibration_at_Γ_in_cm⁻¹": 47, "highest_vibration_at_Γ_without_the_longitudinal_shift_in_cm⁻¹": 757}, "notes_on_the_results": {"notes": ["Optical vibrations at Γ in cm⁻¹, each with the element that has the largest share of its kinetic energy: 47 (×3, 99% Nd), 86 (×2, 90% Nd), 95 (×3, 45% Zr), 124 (×3, 80% Nd), 134 (×3, 94% Zr), 134 (×2, 66% O), 193 (×3, 48% Zr), 217 (×3, 93% O), 241 (76% Nd), 252 (×3, 100% O), 290 (×3, 97% O), 295 (89% Zr), 310 (×3, 100% O), 328 (×2, 100% O), 331 (×3, 51% Zr), 363 (84% O), 389 (×2, 60% Zr), 390 (×3, 90% O), 414 (×3, 100% O), 493 (100% O), 501 (×3, 90% O), 536 (×3, 100% O), 564 (×3, 100% O), 568 (×3, 98% O), 757 (×3, 100% O). In a polar crystal these are the transverse frequencies.", "Each element's frequency in cm⁻¹, if one of its atoms moved in every primitive cell, all in step, with the other atoms held, as a root mean square over sites and directions: Nd 140, Zr 238 and O 432. The root mean square of all the frequencies at Γ, with the three acoustic ones as zero, is 364 cm⁻¹."]}, "run_times": {"this_calculation": ["Our DFT code, r²SCAN+D4 finite-difference Γ-point phonons with their ground state (22 atoms, 3×3×3 k-mesh): 34 s on 16 vCPUs (AMD EPYC)."]}}